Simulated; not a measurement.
{"formula": "Fe3(O2)4(PO4)2", "space_group": "C2/m", "property": "relaxed structure and formation energy", "method": {"name": "r²SCAN+U (U = 2.5 eV on Fe)", "program": "dft", "known_error": "On oxides and halides with a U in our tests, it missed measured formation enthalpies by 0.03 eV per atom and volumes by 1% on average. Its competing phases and elements may have used any of our builds. Put on one zero, their energies agreed within 0.13 meV per atom in nine of ten, but about one magnetic run in fifty ended in another state."}, "notes": ["A learned potential took the relaxation's first steps, and DFT finished it. No distortion of lower symmetry was looked for, except any that an order of spins or orbitals brings, so the crystal may be unstable against one.", "The hull is built from a list of measured and predicted phases of these elements, in the same method. Most of those were relaxed by a learned potential and then loosely by DFT, which in a few left the potential's cell as it was.", "The energies of the metals with a U, and of O₂, F₂ and Cl₂, each have a shift that is fitted to measured formation enthalpies.", "A label such as Fe1 counts that element's sites, in the structure's order.", "The formation energy is relative to Fe's fitted energy, black P (measured enthalpies usually start from red P or else from white P, which lies higher) and O₂'s fitted energy.", "r²SCAN+U can choose the wrong magnetic order, or give one to a crystal that really has none."], "caution": "Some of these results are doubtful; see the notes after them.", "values": {"formation_energy_eV_per_atom": -1.287, "energy_above_hull_meV_per_atom": 171, "band_gap_eV": 0.0, "states_at_fermi_level_per_eV_per_atom": 0.09, "unenhanced_sommerfeld_coefficient_mJ_per_K2_per_mol_of_atoms": 0.21, "density_g_per_cm3": 3.22, "volume_Å3_per_atom": 11.93, "magnetic_order": "antiferromagnetic", "kind_of_order_is_decided_in_this_method": true, "net_moment_μB_per_formula_unit": 0.0, "dimensions_of_bonding": 3, "is_polar": false, "nearest_neighbours_Å": {"O–O": 1.26, "P–O": 1.52, "Fe–O": 1.89}, "neighbours": {"Fe1": "6 O (2 at 1.89 and 4 at 2.11 Å, the nearest two 180° apart) [FeO₆ octahedron, uneven bonds, angles 87 to 93°]", "Fe2": "6 O (2 at 1.94, 2 at 2.05 and 2 at 2.08 Å) [FeO₆ octahedron, angles 85 to 101°]", "P": "4 O (1 at 1.52, 2 at 1.54 and 1 at 1.58 Å)", "O1 and O5": "1 P at 1.52 to 1.54 Å and 1 Fe at 1.89 to 1.94 Å (P–O–Fe 129 to 154°)", "O2": "1 P at 1.58 Å and 2 Fe at 2.08 Å", "O3 and O4": "1 O at 1.26 Å and 1 Fe at 2.05 to 2.11 Å (O–O–Fe 121 to 127°)"}, "shortest_distances_of_other_pairs_Å": {"Fe–Fe": 2.95}, "lowest_mixture_of_other_formulas": [{"formula": "FePO4", "space_group": "P-1", "share_of_atoms": 0.571, "formation_energy_eV_per_atom": -2.197, "structure_is_from": "the Materials Project"}, {"formula": "O2", "share_of_atoms": 0.309}, {"formula": "Fe2O3", "space_group": "R-3c", "share_of_atoms": 0.119, "formation_energy_eV_per_atom": -1.703, "structure_is_from": "the Materials Project"}], "energy_above_that_mixture_meV_per_atom": 171}, "structure": {"cell": {"a": 10.104, "b": 11.221, "c": 4.582, "beta": 105.29}, "sites": [["Fe", "2a", 0, 0, 0], ["Fe", "4g", 0, 0.3686, 0], ["P", "4i", 0.3216, 0, 0.4234], ["O", "4i", 0.1667, 0, 0.3057], ["O", "4i", 0.387, 0, 0.146], ["O", "8j", 0.0811, 0.137, 0.7812], ["O", "8j", 0.1209, 0.2338, 0.913], ["O", "8j", 0.13, 0.3864, 0.392]], "relaxed_in": "r²SCAN+U (U = 2.5 eV on Fe)", "before_relaxation": {"source": "a calculated one from the Alexandria database", "space_group": "C2/m", "cell": {"a": 10.251, "b": 11.338, "c": 4.638, "beta": 105.25}, "sites": [["Fe", "2a", 0, 0, 0], ["Fe", "4g", 0, 0.3683, 0], ["P", "4i", 0.323, 0, 0.4278], ["O", "4i", 0.169, 0, 0.2971], ["O", "4i", 0.391, 0, 0.1564], ["O", "8j", 0.0664, 0.1347, 0.7693], ["O", "8j", 0.1123, 0.2338, 0.8922], ["O", "8j", 0.1337, 0.3865, 0.3866]]}}, "notes_on_the_results": {"notes": ["The states at the Fermi level are averaged over about 0.1 eV. Its bands overlap so little that this average may be what gives it most of them, so they and the Sommerfeld coefficient are only rough.", "Through its 6 O, Fe1 shares corners with 2 P. Through its 6 O, Fe2 shares an edge with 1 Fe, and corners with 4 P. Through its 4 O, P shares corners with 5 Fe.", "The FePO₄ in the mixture lies 17 meV per atom below a measured form, which is in space group P3_121 (COD 1518115).", "Another structure of this formula, one from the Materials Project in space group C2, lies 3 meV per atom above the crystal, which counts as a tie, and has nearly the same volume.", "The crystal holds O₂ or O₃ units that are hardly reduced. They gain from oxygen's fitted energy without having reacted, so it looks more stable than it is.", "Occupations of the d shells' natural orbitals, out of 1 for each spin, with U = 2.5 eV on Fe: Fe1, majority 0.99 × 3, 0.91, 0.88 and minority 0.99, 0.18, 0.10, 0.08, 0.06; Fe2, majority 1.00, 0.99 × 2, 0.98 × 2 and minority 0.26, 0.24, 0.12, 0.11, 0.07.", "The electrons with a U may settle in several states, and this is the lowest that a search found in this cell.", "Any gap is under 0.05 eV, as the valence and conduction bands touch or nearly do. They are at most 0.01 eV apart. The crystal's O₂ or O₃ groups have unpaired electrons, which r²SCAN+U spreads into a band. The superoxides of K, Rb and Cs are really insulators (Kováčik et al., 2012, arXiv:1206.1423), and this crystal may well be one too."]}, "run_times": {"relaxation_and_ground_state": ["The learned potential PET-OMat, first guess at the structure, which DFT may not use (21 atoms): 9 s on 4 vCPUs (Intel Xeon).", "r²SCAN+U single point, 3 runs (21 atoms, 36 k-points, spin-polarised): 19 to 21 s each on 4 vCPUs (AMD EPYC), summing to 59 s.", "r²SCAN+U single point, 25 runs: from 5 s (42 atoms, 12 k-points, spin-polarised, light settings) to 2.5 min (42 atoms, 180 k-points, spin-polarised) on 16 vCPUs (AMD EPYC), summing to 13 min.", "r²SCAN+U search for the lowest filling of the orbitals, 2 runs (spin-polarised, light settings): 44 s (42 atoms, 9 k-points) and 3.6 min (21 atoms, 12 k-points) on 4 vCPUs (AMD EPYC).", "r²SCAN+U relaxation, 5 runs (spin-polarised): from 84 s (21 atoms, 168 k-points, 7 steps) to 2.3 min (21 atoms, 168 k-points, 14 steps) on 16 vCPUs (AMD EPYC), summing to 9.5 min.", "r²SCAN+U single point with band energies, 4 runs (42 atoms, 180 k-points, spin-polarised): from 41 s (bands at 15 k-points) to 2.6 min (bands at 148 k-points) on 16 vCPUs (AMD EPYC), summing to 5.0 min.", "Together these used 7.6 vCPU-hours."]}}